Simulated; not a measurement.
{"formula": "CsOH·3H2O", "space_group": "P2_1/c", "property": "surface energy and band edges", "of": {"face": "(1 0 0)", "terminations": ["2 H, with 2 O at 0.78 Å beneath it as cut", "Cs, with O at 0.59 Å beneath it as cut"]}, "method": {"name": "r²SCAN+rVV10 on a slab, with HSE06 for the band edges that are marked so", "program": "dft", "known_error": "In our tests on ten faces, ionisation energies were on average 0.4 eV off in HSE06 and 0.8 in r²SCAN, and up to 1.1 and 1.7 too low (MgO), and seven faces' affinities 0.3 and 0.4 eV off on average, and up to 0.9 and 1.2; the surface energy is untested."}, "notes": ["Layers, chains or molecules can stay where the learned potential left them, with forces under the limit, so the outer atoms' moves are unsure.", "The slab's two sides differ, so its energy and stress are their means, and any pair of numbers is in the order of the terminations.", "The slab is bare and stoichiometric. A learned potential (PET-OMat) chose its cut and starting positions, from which r²SCAN+rVV10 relaxed it, with its middle held. A reconstruction may have been missed.", "The remaining notes are on the crystal's structure and ground state.", "The gap in r²SCAN+rVV10 is typically 20 to 30% too narrow, by our tests."], "caution": "Some of these results are doubtful; see the notes after them.", "values": {"mean_surface_energy_J_per_m2": 0.31, "ionisation_energy_eV": [6.55, 5.78], "electron_affinity_eV": [1.22, 0.45], "ionisation_energy_hse06_eV": [7.35, 6.58], "electron_affinity_hse06_eV": [0.84, 0.07], "mean_tensile_surface_stress_averaged_over_directions_N_per_m": 0.2, "outer_atoms_move_out_from_slab_middle_A": [{"H": {"least": -0.75, "greatest": 0.2}}, {"Cs": -0.68}]}, "structure": {"cell": {"a": 8.597, "b": 5.923, "c": 12.125, "beta": 127.78}, "sites": [["Cs", "4e", 0.1822, 0.1578, 0.2428], ["O", "4e", 0.002, 0.7067, 0.0973], ["O", "4e", 0.2696, 0.6281, 0.4361], ["O", "4e", 0.3042, 0.5345, 0.111], ["O", "4e", 0.4957, 0.1831, 0.1369], ["H", "4e", 0.1129, 0.1207, 0.4807], ["H", "4e", 0.1152, 0.6448, 0.1048], ["H", "4e", 0.3013, 0.6491, 0.0518], ["H", "4e", 0.3419, 0.5129, 0.5102], ["H", "4e", 0.3532, 0.6577, 0.4073], ["H", "4e", 0.4294, 0.6295, 0.263], ["H", "4e", 0.4235, 0.1724, 0.6268]], "relaxed_in": "r²SCAN+rVV10", "starting_structure": "a measured one from the Crystallography Open Database", "slab": {"atoms": 144, "thickness_A": 20.4, "surface_cell": {"a": 5.92, "b": 12.12, "gamma": 90.0}}}, "ground_state": {"method": "r²SCAN+rVV10", "program": "dft", "energy_above_hull_meV_per_atom": 0, "magnetic_order": "none"}, "notes_on_the_results": {"notes": ["Relaxing forms new O–H bonds of 1.03 Å.", "It moves H atoms by up to 2.3 Å, so the values are of a face that has rearranged, and may no longer end as it was cut.", "The cut breaks 11.1 Cs–O (3.05 to 3.18 Å) bonds per nm², besides 5.6 Cs–O (3.49 to 3.57 Å) contacts and 5.6 H···O (1.69 to 1.71 Å) hydrogen bonds, for the two new faces together.", "Another cut of this face gives 0.33 J/m², as the mean of its two sides.", "Another cut of this face gives 0.37 J/m².", "The remaining notes are on the crystal's structure and ground state.", "Its volume ends 6% smaller than in the measured structure from which it began. The calculation leaves out thermal and zero-point expansion."]}, "run_times": {"this_property": ["The learned potential PET-OMat, first guess at the structure, which DFT may not use (48 atoms): 25 s on 4 vCPUs (Intel Xeon).", "The learned potential PET-OMat, screening and relaxations of candidate slabs, 4 runs: from 6.4 min (at most 128 atoms, 1 face) to 23 min (at most 200 atoms, 8 faces) on 16 vCPUs (AMD EPYC), summing to 56 min.", "r²SCAN+rVV10 relaxation in a fixed cell, 14 runs (6 k-points, cell with vacuum): from 46 s (96 atoms, 13 steps) to 2.5 min (144 atoms, 9 steps) on 16 vCPUs, summing to 18 min.", "r²SCAN+rVV10 single point, 26 runs: from 11 s (96 atoms, 6 k-points, cell with vacuum) to 81 s (144 atoms, 8 k-points, cell with vacuum) on 16 vCPUs, summing to 15 min.", "r²SCAN+rVV10 single point with band energies, 9 runs: from 4 s (48 atoms, 18 k-points, bands at 1 k-point) to 3.0 min (144 atoms, 8 k-points, bands at 18 k-points, cell with vacuum) on 16 vCPUs, summing to 15 min.", "HSE06 single point with band energies (48 atoms, 12 k-points, bands at 2 k-points): 22 s on 16 vCPUs (AMD EPYC).", "HSE06 single point, 7 runs (96 atoms, cell with vacuum): from 41 s (3 k-points) to 4.2 min (6 k-points) on 16 vCPUs, summing to 15 min.", "Together these used 32 vCPU-hours.", "These runs were for 7 cuts of its faces together."]}}